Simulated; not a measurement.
{"formula": "La4SnSi3", "space_group": "Cm", "property": "a calculation that gave no result", "of": {"calculation": "the spins' linear response", "settings": {"transition": "Curie", "functional": "r2SCAN"}}, "method": {"name": "the spins' linear response, for the crystal as relaxed in r²SCAN", "program": "dft"}, "caution": "The crystal's structure or ground state is in some doubt; see the notes after the results.", "structure": {"cell": {"a": 13.804, "b": 4.67, "c": 6.811, "beta": 90.59}, "sites": [["La", "2a", 0, 0, 0], ["La", "2a", 0.1006, 0, 0.5064], ["La", "2a", 0.2676, 0, -0.0014], ["La", "2a", 0.8189, 0, 0.5264], ["Sn", "2a", 0.4484, 0, 0.3161], ["Si", "2a", 0.4553, 0, 0.7134], ["Si", "2a", 0.6361, 0, 0.8225], ["Si", "2a", 0.6461, 0, 0.1888]], "relaxed_in": "r²SCAN", "starting_structure": "a calculated one from the Open Quantum Materials Database"}, "ground_state": {"method": "r²SCAN", "program": "dft", "energy_above_hull_meV_per_atom": 30, "magnetic_order": "ferromagnetic", "kind_of_order_is_decided_in_this_method": false}, "notes_on_the_results": {"notes": ["The calculation in r²SCAN gave no ordering temperature. In this calculation the moments die, so there is nothing to couple.", "The remaining notes are on the crystal's structure and ground state.", "The magnetic order is undecided, since a rougher run with opposed spins, which are slight within the atomic spheres, ended near or below parallel spins and wasn't followed up. DFT often gives a metal weak moments that the real one lacks, so this one's may not be real."]}, "run_times": {"this_calculation": ["r²SCAN single point (8 atoms, 72 k-points, spin-polarised, light settings): 24 s on 4 vCPUs (AMD EPYC)."]}}